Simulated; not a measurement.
{"formula": "Rh2O3", "space_group": "Pbcn", "property": "surface energy and band edges", "of": {"face": "(0 0 1)", "termination": "half a plane of O, with O at 0.74 Å and Rh at 1.18 Å beneath it as cut"}, "method": {"name": "r²SCAN on a slab, with HSE06 for the band edges that are marked so", "program": "dft", "known_error": "In our tests on ten faces, ionisation energies were on average 0.4 eV off in HSE06 and 0.8 in r²SCAN, and up to 1.1 and 1.7 too low (MgO), and seven faces' affinities 0.3 and 0.4 eV off on average, and up to 0.9 and 1.2; the surface energy is untested."}, "notes": ["The band edges given are the crystal's own.", "The surface stress is rough: in our test on one face of a metal, it went from 0.8 to 1.9 N/m with the mesh and the thickness.", "The cut leaves half of one plane on each side, and a face that ends in a whole plane can have very different values.", "The cut breaks 21.2 Rh–O (1.99 to 2.11 Å) bonds per nm², for the two new faces together.", "The slab is bare and stoichiometric. A learned potential (PET-OMat) chose its cut and starting positions, from which r²SCAN relaxed it, with its middle held. A reconstruction may have been missed.", "The remaining notes are on the crystal's structure and ground state.", "The measured crystal that matches it was made under high pressure, and may be only metastable at normal pressure."], "caution": "Some of these results are doubtful; see the notes after them.", "structure": {"cell": {"a": 7.265, "b": 5.183, "c": 5.389}, "sites": [["Rh", "8d", 0.1063, 0.2497, 0.0308], ["O", "4c", 0, 0.5511, 0.25], ["O", "8d", 0.1512, 0.1062, 0.3872]], "relaxed_in": "r²SCAN", "starting_structure": "a measured one from the Crystallography Open Database", "slab": {"atoms": 60, "thickness_A": 16.2, "surface_cell": {"a": 5.18, "b": 7.27, "gamma": 90.0}}}, "values": {"surface_energy_J_per_m2": 1.9, "ionisation_energy_eV": 6.37, "electron_affinity_eV": 5.39, "ionisation_energy_hse06_eV": 7.4, "electron_affinity_hse06_eV": 4.86, "work_function_eV": 5.84, "gap_at_face_eV": 0.0, "tensile_surface_stress_averaged_over_directions_N_per_m": 2.5, "outer_atoms_move_out_from_slab_middle_A": {"O": -0.16}}, "ground_state": {"method": "r²SCAN", "program": "dft", "energy_above_hull_meV_per_atom": 0, "magnetic_order": "none"}, "notes_on_the_results": {"notes": ["The face has states of its own at the Fermi level. Moments or a larger reconstruction could open a gap and lower the energy.", "HSE06 was run on a mesh that is coarse for a slab with no gap, so its band edges are less sure.", "Another cut of this face, which the learned potential puts about as low or lower, wasn't calculated to the end or failed a check.", "The remaining notes are on the crystal's structure and ground state.", "In our tests on compounds of Rh, Ir, Pd, Pt or Au with oxygen or a halogen, so narrow a gap in r²SCAN was typically 45 to 65% narrower than HSE06's, which may itself be too wide."]}, "run_times": {"this_property": ["The learned potential PET-OMat, first guess at the structure, which DFT may not use (20 atoms): 8 s on 4 vCPUs (Intel Xeon).", "The learned potential PET-OMat, screening and relaxations of candidate slabs, 3 runs (at most 128 atoms): from 85 s (1 face) to 5.1 min (12 faces) on 16 vCPUs (AMD EPYC), summing to 8.1 min.", "r²SCAN relaxation in a fixed cell, 8 runs (cell with vacuum): from 22 s (40 atoms, 20 k-points, 6 steps) to 74 s (60 atoms, 35 k-points, 5 steps) on 16 vCPUs (AMD EPYC), summing to 5.6 min.", "r²SCAN single point, 10 runs: from 20 s (20 atoms, 1,144 k-points) to 2.9 min (60 atoms, 88 k-points, cell with vacuum) on 16 vCPUs (AMD EPYC), summing to 11 min.", "r²SCAN single point, 5 runs: from 17 s to 43 s (both of those: 40 atoms, 12 k-points, cell with vacuum) on 4 vCPUs (AMD EPYC), summing to 2.1 min.", "r²SCAN single point with band energies, 2 runs (60 atoms, cell with vacuum): 65 s (36 k-points, bands at 28 k-points) and 2.9 min (88 k-points, bands at 29 k-points) on 16 vCPUs (AMD EPYC).", "r²SCAN single point with band energies, 2 runs (20 atoms, bands at 1 k-point): 11 s (90 k-points) and 15 s (96 k-points) on 4 vCPUs (AMD EPYC).", "HSE06 single point with band energies (20 atoms, 90 k-points, bands at 4 k-points): 80 s on 16 vCPUs (Intel Xeon).", "HSE06 single point, 3 runs (40 atoms, 12 k-points, cell with vacuum): 85 s to 2.8 min each on 16 vCPUs (AMD EPYC), summing to 5.7 min.", "Together these used 9.6 vCPU-hours.", "These runs were for 4 cuts of its faces together."]}}